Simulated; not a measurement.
{"formula": "NaOsO3", "space_group": "R3", "property": "relaxed structure and formation energy", "method": {"name": "r²SCAN", "program": "dft", "known_error": "On oxides and halides in our tests, it missed measured formation enthalpies by 0.07 eV per atom and volumes by 1% on average. Its competing phases and elements may have used any of our builds. Put on one zero, their energies agreed within 0.13 meV per atom in nine of ten, but about one magnetic run in fifty ended in another state."}, "notes": ["The values with spin–orbit coupling rest on a further run, with no atom moved. All the others leave it out.", "The hull is built from a list of measured and predicted phases of these elements, in the same method. Most of those were relaxed by a learned potential and then loosely by DFT, which in a few left the potential's cell as it was.", "In our tests the cohesive energies of 22 transition metals missed by 0.4 eV per atom on average, and a compound carries its elements' errors in proportion.", "A label such as Na1 counts that element's sites, in the structure's order.", "The formation energy is relative to bcc Na, hcp Os and O₂ molecules.", "The gap in r²SCAN is typically 20 to 30% too narrow, by our tests.", "With spin–orbit coupling a gap in r²SCAN is usually too narrow, so it needn't be nearer the real one than the gap without."], "caution": "Some of these results are doubtful; see the notes after them.", "structure": {"cell": {"a": 5.732, "c": 17.975}, "sites": [["Na", "3a", 0, 0, 0], ["Na", "3a", 0, 0, 0.1845], ["Os", "3a", 0, 0, 0.4473], ["Os", "3a", 0, 0, 0.5741], ["O", "9b", 0.0423, 0.6848, 0.2606], ["O", "9b", 0.078, 0.7402, 0.0939]], "relaxed_in": "r²SCAN", "before_relaxation": {"source": "a calculated one from the Alexandria database", "space_group": "P1", "cell": {"a": 5.874, "b": 5.874, "c": 6.935, "alpha": 65.81, "beta": 65.64, "gamma": 60.29}, "sites": [["Na", "1a", 0, 0, 0], ["Na", "1a", 0.1847, 0.1846, 0.4443], ["Os", "1a", 0.4485, 0.4503, 0.6574], ["Os", "1a", 0.5732, 0.572, 0.2783], ["O", "1a", 0.1847, 0.3461, 0.7176], ["O", "1a", 0.3063, 0.5706, 0.219], ["O", "1a", 0.3448, 0.7593, 0.717], ["O", "1a", 0.5732, 0.8971, 0.2185], ["O", "1a", 0.7558, 0.1879, 0.718], ["O", "1a", 0.8978, 0.3056, 0.219]]}}, "values": {"formation_energy_eV_per_atom": -1.352, "energy_above_hull_meV_per_atom": 93, "cohesive_energy_eV_per_atom": 4.9, "band_gap_eV": 2.05, "gap_is_direct": false, "least_direct_gap_eV": 2.07, "density_g_per_cm3": 5.09, "volume_Å3_per_atom": 17.05, "magnetic_order": "none", "formation_energy_with_spin_orbit_eV_per_atom": -1.35, "band_gap_with_spin_orbit_eV": 1.88, "least_direct_gap_with_spin_orbit_eV": 1.88, "dimensions_of_bonding": 3, "is_polar": true, "nearest_neighbours_Å": {"Os–O": 1.75, "Na–O": 2.37}, "neighbours": {"Na1": "6 O (3 at 2.44 and 3 at 2.46 Å) [distorted NaO₆ trigonal prism]", "Na2": "6 O (3 at 2.37 and 3 at 2.39 Å) [NaO₆ trigonal prism]", "Os1": "3 O at 1.75 Å and 1 Os at 2.28 Å [OsO₃, with angles of 116°]", "Os2": "3 O at 1.76 Å and 1 Os at 2.28 Å [OsO₃, with angles of 116°]", "O1": "1 Os at 1.76 Å and 2 Na at 2.37 and 2.46 Å", "O2": "1 Os at 1.75 Å and 2 Na at 2.39 and 2.44 Å"}, "shortest_distances_of_other_pairs_Å": {"Na–Na": 3.32, "Na–Os": 3.46}, "lowest_mixture_of_other_formulas": [{"formula": "Na2OsO4", "space_group": "Pba2", "share_of_atoms": 0.7, "formation_energy_eV_per_atom": -1.529, "structure_is_by_analogy": true}, {"formula": "OsO2", "space_group": "P4_2/mnm", "share_of_atoms": 0.3, "formation_energy_eV_per_atom": -1.048, "structure_is_from": "the Materials Project"}], "energy_above_that_mixture_meV_per_atom": 33}, "measured": ["Measured on NaOsO3 (Pnma): band gap 0.1 eV (extrapolated to 0 K, by optical conductivity)."], "notes_on_the_results": {"notes": ["DFT reaches this structure both by itself and after a learned potential has taken the relaxation's first steps. No distortion of lower symmetry was looked for, except any that an order of spins or orbitals brings, so the crystal may be unstable against one.", "The crystal's relaxation began in space group P1 with 10 atoms in the primitive cell, and ended within 0.03 Å of the higher symmetry of space group R3.", "Through its 6 O, each Na shares a face with 1 Na, and corners with 3 Na (Na–O–Na 123°) and 6 Os. Through its 3 O, each Os shares corners with 6 Na.", "The crystal lies 93 meV per atom above another structure of this formula, one from our own calculations in space group P2_1/m. That structure has a formation energy of −1.445 eV per atom and 10.8 Å³ per atom, and is listed with 20 atoms in its primitive cell. On its own mesh of k-points, that structure's gap is 0.7 eV in r²SCAN (a full calculation may find another magnetic order, and a gap that differs by about 1 eV).", "Another structure of this formula, one from the Materials Project in space group Pnma, lies 85 meV per atom below the crystal.", "No moments survive from a start with parallel spins.", "The band gap is indirect, from the zone-boundary point k = (0, 0.5, 1) to the zone-boundary point k = (0.5, 0, 0.5). The least direct gap lies at the zone-boundary point k = (0.5, 0, 0.5). Here k is in the reciprocal axes of the conventional cell."]}, "run_times": {"relaxation_and_ground_state": ["The learned potential PET-MAD, first guess at the structure, which DFT may not use (10 atoms): 12 s on 4 vCPUs (AMD EPYC).", "r²SCAN single point, 3 runs (10 atoms): from 15 s (48 k-points) to 51 s (60 k-points, spin-polarised) on 4 vCPUs (Intel Xeon), summing to 1.9 min.", "r²SCAN relaxation, 3 runs (10 atoms): from 9 s (48 k-points, 6 steps) to 17 s (294 k-points, 2 steps) on 16 vCPUs (Intel Xeon), summing to 40 s.", "r²SCAN single point with band energies, 2 runs (10 atoms, 60 k-points): 7 s (bands at 134 k-points) and 25 s (bands at 198 k-points) on 16 vCPUs.", "r²SCAN+SOC single point with band energies, 2 runs (10 atoms, 48 k-points): 6 s (bands at 10 k-points) and 12 s (with a search for the band edges over many further k-points) on 16 vCPUs.", "Together these used 32 vCPU-minutes."]}}